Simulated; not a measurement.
{"formula": "NaLiNH", "space_group": "Pnma", "property": "Bader charges", "method": {"name": "r²SCAN, with Bader's analysis of the density", "program": "our DFT code", "known_error": "In our tests on over 100 crystals, our DFT code's and VASP's mean charges of an element differed by 0.01 e in the median, and by about 0.3 e at most, in perchlorates, where our DFT code's match a calculation with all the electrons."}, "notes": ["A Bader charge is not an oxidation state: in a salt it's usually smaller, and in an alloy it also counts how the atoms share the space.", "Our own script averages the atoms' charges, and gives any maximum of the density on a bond between two like atoms of a non-metal or metalloid to those atoms.", "The remaining notes are on the crystal's structure and ground state.", "The gap in r²SCAN is typically 20 to 30% too narrow, by our tests."], "structure": {"cell": {"a": 8.837, "b": 3.792, "c": 5.408}, "sites": [["Na", "4c", 0.1816, 0.25, 0.0476], ["Li", "4c", 0.0368, 0.25, 0.5966], ["N", "4c", 0.4311, 0.25, 0.2224], ["H", "4c", 0.4281, 0.25, 0.4117]], "relaxed_in": "r²SCAN", "starting_structure": "a calculated one, made by putting other elements into a structure from the Materials Project or the Crystallography Open Database and relaxing it with the learned potential PET-OMat"}, "values": {"mean_charges_e": {"Na": 0.82, "Li": 0.86, "N": -1.87, "H": 0.19}, "mean_basin_volumes_Å3": {"Na": 10.1, "Li": 3.5, "N": 26.9, "H": 4.9}}, "ground_state": {"method": "r²SCAN", "program": "our DFT code", "energy_above_hull_meV_per_atom": 0, "magnetic_order": "none"}, "run_times": {"this_property": ["Our DFT code, r²SCAN single point with Bader charges (16 atoms, 210 k-points): 14 s on 4 vCPUs (Intel Xeon)."]}}